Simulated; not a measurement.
{"formula": "Y3RhPt2AlSn2", "space_group": "Amm2", "property": "orbital make-up of the electronic states", "method": {"name": "r²SCAN, with Löwdin's projections of the states", "program": "our DFT code", "known_error": "In our tests on 61 crystals, our DFT code and VASP agreed within 0.05 eV on a centre and 1 point on a share nine times in ten, but another choice of orbitals often changes a share by 10 to 60% of itself, and typically moves a centre by 0.1 eV, or by 0.3 for an early metal's d and 0.7 for a metal's p."}, "notes": ["Our DFT code projects the states on free atoms' orbitals, made orthogonal by Löwdin's method, and our own script averages over energy, so counts and shares are approximate.", "A shell's centre is the mean energy of the middle 80% of its filled states, over all its element's atoms, and its marks are the means around their 10% and 90% points. Its count includes its share of the bonds, so a formally empty shell has one too.", "Energies are from the Fermi level, and states are counted down to −12 eV, or −17 for Y 4d, Al 3p, Sn 5s and Sn 5p. A shell may have gaps between its marks, so its centre is a mean and needn't be a level. Weight in a distant band can pull a mark far out, and the centre too.", "Densities of states are of both spins, and are converged to about 5%, except beside narrow peaks and in dips. Those at the Fermi level are averaged over about 0.1 eV, so beside a steep edge they take in its tail.", "The rest of the states lies in shells that aren't named, such as most elements' outer s, or in no orbital, as between the atoms. Most metals' empty p shells aren't projected on, so their neighbours' counts and shares take in part of that weight.", "The d shell of Y is wide enough to take in part of the neighbours' states, so its weight in the filled states and at the Fermi level can be too high.", "These states are calculated without spin–orbit coupling, which would split Pt 5d and Sn 5p."], "structure": {"cell": {"a": 3.831, "b": 13.119, "c": 7.442}, "sites": [["Y", "2a", 0, 0, 0], ["Y", "4d", 0, 0.2011, 0.3769], ["Rh", "2a", 0, 0, 0.5691], ["Pt", "4e", 0.5, 0.1616, 0.0913], ["Al", "2b", 0.5, 0, 0.3318], ["Sn", "4e", 0.5, 0.1271, 0.7076]], "relaxed_in": "r²SCAN", "starting_structure": "a calculated one from the Open Quantum Materials Database"}, "values": {"filled_shells": {"Y 4d": {"electrons_per_atom": 2.1, "centre_eV": -2.66, "lower_mark_eV": -6.0, "upper_mark_eV": -0.3}, "Rh 4d": {"electrons_per_atom": 8.5, "centre_eV": -2.56, "lower_mark_eV": -4.2, "upper_mark_eV": -1.1}, "Pt 5d": {"electrons_per_atom": 9.0, "centre_eV": -3.52, "lower_mark_eV": -4.4, "upper_mark_eV": -2.4}, "Al 3p": {"electrons_per_atom": 2.2, "centre_eV": -2.62, "lower_mark_eV": -5.8, "upper_mark_eV": -0.3}, "Sn 5s": {"electrons_per_atom": 1.3, "centre_eV": -7.86, "lower_mark_eV": -9.4, "upper_mark_eV": -3.0}, "Sn 5p": {"electrons_per_atom": 2.8, "centre_eV": -2.96, "lower_mark_eV": -5.6, "upper_mark_eV": -0.5}}, "states_at_the_fermi_level_per_eV_per_atom": 0.47, "mean_states_per_eV_per_atom_in_ranges_from_the_fermi_level": {"−1.5 to 0 eV": 0.56, "−0.3 to 0 eV": 0.62, "0 to 0.3 eV": 0.43, "0 to 1.5 eV": 0.34}, "shares_at_the_fermi_level_percent": {"Y 4d": 39, "Sn 5p": 20, "Al 3p": 10, "Rh 4d": 9, "Pt 5d": 8, "Sn 5s": 1, "the rest": 14}, "states_at_the_fermi_level_per_eV_per_atom_of_its_element": {"Y 4d": 0.55, "Rh 4d": 0.36, "Pt 5d": 0.16, "Al 3p": 0.43, "Sn 5s": 0.015, "Sn 5p": 0.41}}, "ground_state": {"method": "r²SCAN", "program": "our DFT code", "energy_above_hull_meV_per_atom": 25, "magnetic_order": "none"}, "notes_on_the_results": {"notes": ["Within 1.5 eV of the Fermi level the density of states, per eV and atom and averaged over about 0.1 eV, is highest (0.74) at −0.30 eV. It stays above half of that from −1.78 to +0.33 eV, which reaches beyond those 1.5 eV. Within 1.5 eV of the Fermi level it is lowest (0.23) at +0.90 eV."]}, "run_times": {"this_property": ["Our DFT code, r²SCAN single point with density of states (9 atoms, 324 k-points, 1,700-point k-mesh for the density of states): 47 s on 16 vCPUs (AMD EPYC)."]}}